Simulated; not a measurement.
{"formula": "K2Th(AsO4)2", "space_group": "P2_1/c", "property": "refractive index and optical absorption", "method": {"name": "r²SCAN by independent particles, moved to HSE06's gap, without excitons, local fields, phonons or spin–orbit coupling", "program": "dft", "known_error": "In our tests on 54 crystals with direct gaps over 1.2 eV, it missed the refractive index measured below the gap by 3% on average, while Abbe numbers were about a quarter too high, and absorption near the edge was often only half the measured."}, "notes": ["The onsets share the error of HSE06's gap. In our tests on 19 crystals other than halides to which it gave over 6 eV, HSE06 missed the measured gap, mostly an edge of absorption, by 0.65 eV on average, and was usually too narrow.", "The remaining notes are on the crystal's structure and ground state.", "The gap in r²SCAN is typically 20 to 30% too narrow, by our tests."], "caution": "Some of these results are doubtful; see the notes after them.", "structure": {"cell": {"a": 7.777, "b": 11.412, "c": 9.948, "beta": 116.39}, "sites": [["K", "4e", 0.1443, 0.1258, 0.0433], ["K", "4e", 0.3348, 0.1201, 0.4535], ["Th", "4e", 0.2559, 0.6364, 0.2805], ["As", "4e", 0.0639, 0.6387, 0.8538], ["As", "4e", 0.4664, 0.6324, 0.6409], ["O", "4e", 0.027, 0.0151, 0.7445], ["O", "4e", 0.0413, 0.2403, 0.2492], ["O", "4e", 0.0497, 0.6413, 0.0182], ["O", "4e", 0.2328, 0.6057, 0.5241], ["O", "4e", 0.292, 0.6568, 0.8792], ["O", "4e", 0.4261, 0.022, 0.7362], ["O", "4e", 0.4437, 0.139, 0.9863], ["O", "4e", 0.497, 0.7386, 0.2318]], "relaxed_in": "r²SCAN", "starting_structure": "a measured one from the Crystallography Open Database"}, "values": {"refractive_index_at_long_wavelengths": 1.73, "electronic_permittivity": 3.0, "refractive_index_at_589_nm": 1.75, "refractive_index_at_589_nm_by_polarisation": {"along a": 1.74, "along b": 1.76, "perpendicular to the ab plane": 1.76}, "birefringence_at_long_wavelengths": 0.026, "birefringence_at_589_nm": 0.028, "abbe_number": 53, "onset_of_direct_absorption_at_1_per_μm_eV": 6.35, "onset_above_band_gap_eV": 0.17, "onset_of_direct_absorption_at_10_per_μm_eV": 6.94, "direct_absorption_at_589_nm_per_μm": 0, "efficiency_of_an_ideal_solar_cell_0.5_μm_thick_by_direct_absorption_percent": 0.0}, "ground_state": {"method": "r²SCAN", "program": "dft", "energy_above_hull_meV_per_atom": 0, "magnetic_order": "none"}, "notes_on_the_results": {"notes": ["Every transition is moved up by 1.16 eV, which makes the least direct gap 6.20 eV, as in HSE06. That is also its band gap, to within 0.02 eV.", "The transition across r²SCAN's least direct gap, at Γ, is weak: its Kane energy 2|p|²/m is 0.02 eV, as a mean over polarisations. The first transition at that point whose mean Kane energy is 1 eV or more lies 0.10 eV higher.", "Some polarisation reaches 1 per μm at 6.30 eV, and at 6.51 eV all of them do, a spread of 0.20 eV. The first polarisation lies at 15° from a and the last along b, 90° apart.", "Up to 13 eV, the mean ε₂, smoothed by 0.1 eV, has peaks of 2.9 at 9.2 eV and 3.5 at 11.1 eV.", "Spin–orbit coupling, which is left out, narrows the least direct gap by 0.07 eV, and may move the onsets by as much."]}, "run_times": {"this_property": ["HSE06 single point with band energies (52 atoms, 8 k-points, bands at 7 k-points): 63 s on 32 vCPUs (AMD EPYC).", "r²SCAN single point with independent-particle optics (52 atoms, 24 k-points, 428 bands, k·p interpolation between the k-points): 3.4 min on 16 vCPUs (Intel Xeon).", "r²SCAN single point with independent-particle optics (52 atoms, 24 k-points, 1 k-point for the optics, 149 empty bands): 83 s on 16 vCPUs (Intel Xeon).", "Together these used 1.8 vCPU-hours."]}}